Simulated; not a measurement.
{"formula": "ErPtSn", "space_group": "P-62m", "property": "relaxed structure and formation energy", "method": {"name": "r²SCAN", "program": "our DFT code", "known_error": "On compounds of trivalent lanthanides with 4f in the core in our tests, it missed measured volumes by 1.5% and five formation enthalpies by 0.1 eV per atom on average. Its competing phases and elements may have used one too. Put on one zero, their energies agreed within 0.13 meV per atom in nine of ten, but about one magnetic run in fifty ended in another state."}, "notes": ["A learned potential took the relaxation's first steps, and DFT finished it. No distortion of lower symmetry was looked for, except any that an order of spins or orbitals brings, so the crystal may be unstable against one.", "The values with spin–orbit coupling rest on a further run, with no atom moved. All the others leave it out. In our tests on six compounds, our DFT code and VASP differed by 0.01 eV per atom on average in the coupling's effect on the formation energy. The coupling's change in the states at the Fermi level is from a coarse mesh of k-points, which in our tests left it up to 0.06 per eV per atom off.", "The hull is built from a list of measured and predicted phases of these elements, in the same method. Most of those were relaxed by a learned potential and then loosely by DFT, which in a few left the potential's cell as it was.", "The states at the Fermi level are averaged over about 0.1 eV.", "A label such as Pt1 counts that element's sites, in the structure's order.", "The formation energy is relative to hcp Er (taken without spin, though weak 5d moments would lower it by about 20 meV per atom), fcc Pt and grey Sn.", "Er is calculated as trivalent, with its 4f electrons held in the core, so their moment and levels are left out. Its PAW file is pslibrary's, regenerated with an added f projector that was set by agreement with VASP.", "Holding 4f in the core leaves false steps in formation energy from one lanthanide to the next. The energy above the hull mostly cancels these steps. r²SCAN puts grey tin, the reference for Sn, about 0.1 eV per atom too far below white tin, the metal (against the real difference in Mehl et al., arXiv:2010.07168). So a metal's formation energy can be about 0.1 eV too high for each Sn atom, as our fit to measured intermetallics also finds, with a wide scatter. That changes its energy above the hull only where elemental Sn is a competing phase. A frozen 4f shell overstates the lanthanides' contraction. In our r²SCAN tests against measured cells, insulators' volumes were typically 2% too large with Pr or Nd and 1 to 2% too small with Dy to Tm, against 0.5% too large with Y, La or Lu.", "Its values with spin–orbit coupling are our DFT code's without it, plus the changes that VASP finds in r²SCAN, since our DFT code can't add it with our PAW files that hold 4f electrons in the core."], "caution": "Some of these results are doubtful; see the notes after them.", "structure": {"cell": {"a": 7.437, "c": 3.973}, "sites": [["Er", "3f", 0.4046, 0, 0], ["Pt", "1a", 0, 0, 0], ["Pt", "2d", "1/3", "2/3", 0.5], ["Sn", "3g", 0.74, 0, 0.5]], "relaxed_in": "r²SCAN", "before_relaxation": {"source": "a calculated one from the Materials Project", "space_group": "P-62m", "cell": {"a": 7.434, "c": 3.982}, "sites": [["Er", "3f", 0.405, 0, 0], ["Pt", "1a", 0, 0, 0], ["Pt", "2d", "1/3", "2/3", 0.5], ["Sn", "3g", 0.7401, 0, 0.5]]}}, "values": {"formation_energy_eV_per_atom": -1.195, "energy_above_hull_meV_per_atom": 0, "band_gap_eV": 0.0, "states_at_fermi_level_per_eV_per_atom": 0.29, "unenhanced_sommerfeld_coefficient_mJ_per_K2_per_mol_of_atoms": 0.67, "density_g_per_cm3": 12.59, "volume_Å3_per_atom": 21.14, "magnetic_order_without_4f_moments": "none", "formation_energy_with_spin_orbit_eV_per_atom": -1.176, "band_gap_with_spin_orbit_eV": 0.0, "states_at_fermi_level_with_spin_orbit_per_eV_per_atom": 0.29, "dimensions_of_bonding": 3, "is_polar": false, "nearest_neighbours_Å": {"Pt–Sn": 2.77, "Er–Pt": 3.01}, "neighbours": {"Er": "5 Pt at 3.01 Å and 6 Sn (2 at 3.19 and 4 at 3.30 Å)", "Pt1": "6 Sn at 2.77 Å and 3 Er at 3.01 Å", "Pt2": "3 Sn at 2.79 Å and 6 Er at 3.01 Å", "Sn": "4 Pt (2 at 2.77 and 2 at 2.79 Å), 6 Er (2 at 3.19 and 4 at 3.30 Å) and 2 Sn at 3.35 Å"}, "shortest_distances_of_other_pairs_Å": {"Er–Er": 3.92, "Pt–Pt": 3.97}, "lowest_mixture_of_other_formulas": [{"formula": "Er3Pt2Sn3", "space_group": "P-62m", "share_of_atoms": 0.667, "formation_energy_eV_per_atom": -1.051, "structure_is_from": "Alexandria"}, {"formula": "ErPt2Sn", "space_group": "P6_3/mmc", "share_of_atoms": 0.333, "formation_energy_eV_per_atom": -1.108, "structure_is_from": "the Materials Project"}], "energy_above_that_mixture_meV_per_atom": -125}, "notes_on_the_results": {"notes": ["Learned potentials relaxed some other structures of this formula and put them higher, and DFT didn't calculate them, so one may still be lower. The nearest is in space group Pnma, and is estimated to lie about 30 meV per atom higher.", "The relaxed crystal is itself among the listed phases, one from the Materials Project, and the Materials Project or the COD lists a sample in its space group.", "No lower state came from starting with parallel spins."]}, "run_times": {"relaxation_and_ground_state": ["The learned potential PET-OMat, first guess at the structure, which DFT may not use (9 atoms): 10 s on 4 vCPUs (AMD EPYC).", "Our DFT code, r²SCAN single point, 5 runs (9 atoms): from 11 s (225 k-points, light settings) to 45 s (637 k-points) on 4 vCPUs (AMD EPYC), summing to 1.9 min.", "Our DFT code, r²SCAN relaxation (9 atoms, 225 k-points, 5 steps): 17 s on 4 vCPUs (AMD EPYC).", "Our DFT code, r²SCAN single point with band energies (9 atoms, 270 k-points, bands at 128 k-points): 19 s on 16 vCPUs (AMD EPYC)."]}}